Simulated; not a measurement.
{"formula": "Cu2MgSnTe4", "space_group": "I-42m", "property": "lattice thermal conductivity", "of": {"temperature_K": 300}, "method": {"name": "the phonons' Boltzmann equation with three-phonon, four-phonon and isotope scattering, and wave-like tunnelling between branches, on forces from r²SCAN+rVV10", "program": "The DFT code, phono3py 4.13 and FourPhonon 1.3, with our own scripts for the force constants", "known_error": "In our test of r²SCAN near 300 K on 44 crystals that are bonded in three dimensions, it lay typically 13% above single crystals' measured values and 50% above polycrystals', and one in ten was off by a factor of 2."}, "notes": ["The crystal is taken as perfectly ordered, and any mixing of its elements on one kind of site, as in a solid solution, would usually lower the conductivity, and greatly if their masses differ widely.", "The conductivity is a mean over directions, for the perfect lattice as it is at 0 K, whether or not that survives to this temperature.", "The force constants were fitted to the forces in 140 randomly displaced supercells, with Born charges found by perturbation theory with r²SCAN.", "The strongest bonds set the cubic forces' share, which says little of a loosely held atom.", "The carriers' medians are weighted by the heat that each mode carries, and that of the free path needn't be the product of the other two. These medians follow whichever modes still carry the heat, so more scattering can raise them.", "Branches are counted from the lowest at each wavevector.", "The phonons' mesh has 1,210 wavevectors, and a listed mode's share of the heat is that of all its equivalent wavevectors together. The modes nearest Γ also stand for the longer waves that the mesh misses, so their shares, and those of the lowest frequencies, depend on the mesh. The four-phonon rates are sampled at random, so the lifetime and share of a mode that is scattered mostly that way can be far off.", "Tunnelling between branches is in the conductivity, and is left out of the shares of the heat and of the medians.", "The grains' walls are taken to scatter every phonon. The values by axis within one grain have the bulk crystal's tunnelling.", "Wavevectors q are in the reciprocal axes of the conventional cell.", "The values leave out spin–orbit coupling.", "The remaining notes are on the crystal's structure and ground state.", "The ground state's two gaps alone don't show whether spin–orbit coupling has inverted the bands.", "r²SCAN+rVV10 puts Cu's and Ag's filled d levels too high, so such a compound's gap is typically 0.6 to 1.1 eV too narrow, and can close.", "With spin–orbit coupling a gap in r²SCAN+rVV10 is usually too narrow, unless the bands are inverted, so it needn't be nearer the real one than the gap without."], "caution": "Some of these results are doubtful; see the notes after them.", "values": {"conductivity_W_per_m_K": 5.9, "conductivity_by_axis_W_per_m_K": {"a": 6.4, "b": 6.4, "c": 5.1}, "isotopically_pure_conductivity_W_per_m_K": 6.0, "conductivity_in_100_nm_grains_W_per_m_K": 2.9, "conductivity_by_axis_within_one_100_nm_grain_W_per_m_K": {"a": 3.2, "b": 3.2, "c": 2.2}, "frequency_below_which_heat_is_carried_in_100_nm_grains_cm-1": {"50%": 40, "90%": 84}, "percent_of_heat_by_the_lowest_three_branches_in_100_nm_grains": 61, "lattice_thermal_diffusivity_mm2_per_s": 4.4, "isochoric_heat_capacity_MJ_per_m3_K": 1.35, "heat_carriers": {"median_free_path_nm": 100, "median_speed_km_per_s": 1.8, "median_lifetime_ps": 56, "percent_of_heat_capacity_that_carries_half_the_heat": 0.89}, "frequency_below_which_heat_is_carried_cm-1": {"50%": 28, "90%": 67}, "percent_of_heat_by_frequency_cm-1": {"0 to 20": 32, "20 to 30": 20, "30 to 40": 21, "40 to 50": 9, "50 to 60": 6, "60 to 70": 4, "70 to 80": 2, "80 to 90": 2, "over 90": 4}, "percent_of_heat_by_branch": {"1": 29, "2": 30, "3": 20, "4": 3, "5": 3, "6": 3, "7 to 24": 13}, "modes_that_carry_the_most_heat": [{"branch": 3, "at": "q = (1/11, 0, 0)", "equivalent_wavevectors": 4, "frequency_cm-1": 17, "speed_km_per_s": 3.4, "lifetime_ps": 200, "percent_of_heat": 3.9}, {"branch": 2, "at": "q = (1/11, 0, 0)", "equivalent_wavevectors": 4, "frequency_cm-1": 11, "speed_km_per_s": 2.2, "lifetime_ps": 450, "percent_of_heat": 3.6}, {"branch": 3, "at": "q = (1/11, 0, 1/5)", "equivalent_wavevectors": 8, "frequency_cm-1": 27, "speed_km_per_s": 3.5, "lifetime_ps": 80, "percent_of_heat": 3.1}, {"branch": 1, "at": "q = (1/11, 0, 0)", "equivalent_wavevectors": 4, "frequency_cm-1": 10, "speed_km_per_s": 2.0, "lifetime_ps": 420, "percent_of_heat": 3.0}, {"branch": 2, "at": "q = (1/11, 0, 1/5)", "equivalent_wavevectors": 8, "frequency_cm-1": 16, "speed_km_per_s": 2.1, "lifetime_ps": 210, "percent_of_heat": 3.0}, {"branch": 1, "at": "q = (1/11, 0, 1/5)", "equivalent_wavevectors": 8, "frequency_cm-1": 11, "speed_km_per_s": 1.5, "lifetime_ps": 400, "percent_of_heat": 2.8}, {"branch": 3, "at": "q = (0, 0, 1/5)", "equivalent_wavevectors": 2, "frequency_cm-1": 19, "speed_km_per_s": 3.5, "lifetime_ps": 200, "percent_of_heat": 2.5}, {"branch": 3, "at": "q = (1/11, 1/11, 0)", "equivalent_wavevectors": 4, "frequency_cm-1": 26, "speed_km_per_s": 3.6, "lifetime_ps": 110, "percent_of_heat": 2.3}], "heat_capacity_weighted_anharmonic_linewidth_percent_of_frequency": 1.5, "cubic_forces_at_classical_thermal_displacements_percent_of_harmonic": 22, "four_phonon_percent_of_heat_carrying_phonons_scattering": 19, "tunnelling_percent_of_conductivity": 1}, "structure": {"cell": {"a": 6.197, "c": 12.299}, "sites": [["Cu", "4d", 0, 0.5, 0.25], ["Mg", "2a", 0, 0, 0], ["Sn", "2b", 0, 0, 0.5], ["Te", "8i", 0.2497, 0.2497, 0.1405]], "relaxed_in": "r²SCAN+rVV10", "starting_structure": "a calculated one from the Open Quantum Materials Database"}, "ground_state": {"method": "r²SCAN+rVV10", "program": "dft", "energy_above_hull_meV_per_atom": 28, "magnetic_order": "none"}, "notes_on_the_results": {"notes": ["The conductivity would be 26% higher without four-phonon scattering, and 1% lower in the relaxation-time approximation.", "Our own correction for the longest sound waves, which phono3py's mesh samples poorly, gives 13% of the conductivity.", "By the fitted force constants, the lowest optical mode at Γ is 46 cm⁻¹, moving the atoms mostly perpendicular to c, with 60% of its kinetic energy on Te, 22% on Cu and 14% on Sn; and the lowest mode of the waves that double the cell, at q = (1/2, 1/2, 0), is 32 cm⁻¹, moving the atoms mostly perpendicular to c, with 62% of its kinetic energy on Te and 38% on Cu. Under 40 cm⁻¹ the fit can be off by tens of cm⁻¹, and can hide a weak instability.", "A separate calculation of its harmonic spectrum, by frozen waves, found no imaginary mode at its own wavevectors."]}, "run_times": {"this_property": ["Drawing of randomly displaced supercells: 2 s on 4 vCPUs (AMD EPYC).", "r²SCAN+rVV10 single point, 144 runs: from 17 s (32 atoms, 16 k-points) to 91 s (40 atoms, 60 k-points) on 16 vCPUs (AMD EPYC), summing to 81 min.", "r²SCAN DFPT permittivity and Born charges with their ground state (8 atoms, 144 k-points, 10×10×10 k-mesh for the density and further k-points of its own for the field's response): 90 s on 16 vCPUs (AMD EPYC).", "phono3py and FourPhonon, phonon Boltzmann transport with three-phonon scattering and randomly sampled four-phonon processes, after a fit of force constants to given forces (8 atoms, 1,210 three-phonon q-points): 2.9 min on 16 vCPUs (AMD EPYC).", "Together these used 23 vCPU-hours."]}}